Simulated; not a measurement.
{"formula": "ScInTeO6", "space_group": "P-31c", "property": "elastic stiffness", "method": {"name": "r²SCAN, from the stresses under strains of about 1% with the atoms relaxed, at 0 K", "program": "dft", "known_error": "In our tests of r²SCAN on semiconductors and insulators without moments, the bulk modulus was typically 6% from the measured one (167 crystals), and the shear modulus 4%, mostly too high (57)."}, "notes": ["The constants are the independent ones, in Voigt's notation, with x along a and y in the plane of a and b.", "The first three moduli are a polycrystal's, as Hill's means of Reuss's and Voigt's bounds, and they give the sound speeds and the Debye temperature. The hydrostatic bulk modulus is a single crystal's, in the limit of zero pressure. The minimum conductivity is Cahill's estimate of what vibrations alone would carry in the same solid fully disordered, at high temperature, and isn't the crystal's.", "An elastically stable crystal can still have unstable vibrations.", "The values leave out spin–orbit coupling.", "The remaining notes are on the crystal's structure and ground state.", "The gap in r²SCAN is typically 20 to 30% too narrow, by our tests."], "values": {"bulk_modulus_GPa": 162, "shear_modulus_GPa": 76.9, "young_modulus_GPa": 199, "poisson_ratio": 0.3, "elastically_stable": true, "elastic_constants_GPa": {"C11": 303, "C12": 140, "C13": 107, "C33": 195, "C44": 78.8, "C15": 0.1}, "density_g_per_cm3": 5.87, "hydrostatic_bulk_modulus_GPa": 157, "bulk_modulus_bounds_GPa": [157, 168], "shear_modulus_bounds_GPa": [76.1, 77.6], "universal_anisotropy_index": 0.17, "bulk_over_shear_modulus": 2.11, "young_moduli_along_x_y_z_GPa": [217, 217, 143], "linear_compressibilities_along_x_y_z_per_TPa": [1.39, 1.39, 3.59], "longitudinal_sound_speed_km_per_s": 6.72, "transverse_sound_speed_km_per_s": 3.62, "mean_sound_speed_km_per_s": 4.04, "debye_temperature_K": 525, "minimum_lattice_thermal_conductivity_W_per_m_K": 1.5}, "structure": {"cell": {"a": 5.261, "c": 9.054}, "sites": [["Sc", "2c", "1/3", "2/3", 0.25], ["In", "2b", 0, 0, 0], ["Te", "2d", "2/3", "1/3", 0.25], ["O", "12i", 0.0244, 0.363, 0.633]], "relaxed_in": "r²SCAN", "starting_structure": "a calculated one from the Alexandria database"}, "ground_state": {"method": "r²SCAN", "program": "dft", "energy_above_hull_meV_per_atom": 72, "magnetic_order": "none"}, "run_times": {"this_property": ["r²SCAN relaxation in a fixed cell for the elastic constants, 5 runs (18 atoms, 144 k-points): from 7 s (1 step) to 55 s (5 steps) on 16 vCPUs, summing to 2.0 min."]}}